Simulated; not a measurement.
{"formula": "CaZn11Ge", "space_group": "C2/m", "property": "plasma frequency and Fermi velocity", "method": {"name": "r²SCAN", "program": "The DFT code and BoltzTraP2 26.3.1", "known_error": "In our tests on 28 metals, its plasma frequencies missed the measured ones by 13% in the median and were mostly too high, most of all in the magnets Fe and FeSn, at 1.7 and 2.6 times the measured."}, "notes": ["BoltzTraP2 interpolated the bands from 2215 irreducible k-points. The sums over the Fermi surface are at 300 K, without spin–orbit coupling. The plasma frequency is Drude's, unscreened. All electrons are taken to have one mean free path λ, which isn't calculated. Correlations that make electrons heavier are left out."], "structure": {"cell": {"a": 5.287, "b": 12.499, "c": 6.754, "beta": 113.06}, "sites": [["Ca", "2a", 0, 0, 0], ["Zn", "2d", 0, 0.5, 0.5], ["Zn", "4e", 0.25, 0.25, 0], ["Zn", "8j", 0.1003, 0.3891, 0.2165], ["Zn", "8j", 0.205, 0.1809, 0.3546], ["Ge", "2c", 0, 0, 0.5]], "relaxed_in": "r²SCAN", "starting_structure": "a calculated one from the Alexandria database"}, "values": {"plasma_frequency_eV": 5.58, "rms_fermi_velocity_1e5_m_per_s": 8.81, "resistivity_times_mean_free_path_1e-16_ohm_m2": 15.1, "lowest_plasma_frequency_eV": 4.94, "highest_plasma_frequency_eV": 6.6, "resistivity_times_mean_free_path_along_best_axis_1e-16_ohm_m2": 11.3, "resistivity_times_mean_free_path_along_worst_axis_1e-16_ohm_m2": 18.7}, "ground_state": {"method": "r²SCAN", "program": "dft", "energy_above_hull_meV_per_atom": 102, "magnetic_order": "none"}, "notes_on_the_results": {"notes": ["The plasma frequency is 6.60 eV at 5° from a, 5.06 at 5° from the normal to the ab plane and 4.94 along b, with a root mean square of 5.58. On their own k-mesh, these sums have 0.24 states per eV and atom at the Fermi level.", "The resistivity times λ is 11.3 × 10⁻¹⁶ Ω m² at 6° from a, 17.6 at 6° from the normal to the ab plane and 18.7 along b, with a harmonic mean of 15.1."]}, "run_times": {"this_property": ["r²SCAN single point with band energies, 7 runs (13 atoms, 240 k-points): from 22 s (bands at 125 k-points) to 74 s (bands at 2,215 k-points) on 16 vCPUs (Intel Xeon), summing to 5.0 min.", "BoltzTraP2, band interpolation and Boltzmann transport, 4 runs (13 atoms, 6 bands): from 7 s (125 irreducible k-points) to 33 s (2,215 irreducible k-points) on 4 vCPUs (AMD EPYC), summing to 59 s.", "Together these used 84 vCPU-minutes."]}}